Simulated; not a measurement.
{"formula": "Hg3O(AsO4)", "space_group": "P2_1/c", "property": "electric field gradients and quadrupole couplings", "method": {"name": "r²SCAN", "program": "dft", "known_error": "These runs use's own PAW data, which differ from the ground state's."}, "notes": ["The gradients are for atoms at rest. Vzz is the tensor's principal value of largest size. A coupling is the size of eQVzz/h, for the isotope's tabulated quadrupole moment Q (Stone, IAEA, INDC(NDS)-0833, 2021). A site's number counts its element's sites in the structure's order.", "Spin–orbit coupling is left out, which can move the gradients at and beside Hg. In our tests it moved some heavy elements' by next to nothing, and Bi's in Bi₂Se₃ by over half.", "The remaining notes are on the crystal's structure and ground state.", "The gap in r²SCAN is typically 20 to 30% too narrow, by our tests."], "caution": "Some of these results are doubtful; see the notes after them.", "values": {"sites": {"Hg1": {"Vzz_1e21_V_per_m2": -44.3, "asymmetry": 0.15, "Vzz_axis": "towards a neighbouring O", "isotope": "201Hg", "quadrupole_coupling_size_MHz": 415, "highest_NQR_line_MHz": 208}, "Hg2": {"Vzz_1e21_V_per_m2": -39.9, "asymmetry": 0.19, "Vzz_axis": "towards a neighbouring O", "isotope": "201Hg", "quadrupole_coupling_size_MHz": 374, "highest_NQR_line_MHz": 188}, "Hg3": {"Vzz_1e21_V_per_m2": -50.2, "asymmetry": 0.24, "Vzz_axis": "towards a neighbouring O", "isotope": "201Hg", "quadrupole_coupling_size_MHz": 469, "highest_NQR_line_MHz": 237}, "As": {"Vzz_1e21_V_per_m2": 5.78, "asymmetry": 0.86, "isotope": "75As", "quadrupole_coupling_size_MHz": 43.5, "highest_NQR_line_MHz": 24.2}, "O1": {"Vzz_1e21_V_per_m2": 12.8, "asymmetry": 0.17, "isotope": "17O", "quadrupole_coupling_size_MHz": 7.93, "highest_NQR_line_MHz": 2.37}, "O2": {"Vzz_1e21_V_per_m2": -9.61, "asymmetry": 0.72, "isotope": "17O", "quadrupole_coupling_size_MHz": 5.95, "highest_NQR_line_MHz": 1.65}, "O3": {"Vzz_1e21_V_per_m2": 12.3, "asymmetry": 0.13, "isotope": "17O", "quadrupole_coupling_size_MHz": 7.63, "highest_NQR_line_MHz": 2.28}, "O4": {"Vzz_1e21_V_per_m2": 12.3, "asymmetry": 0.66, "isotope": "17O", "quadrupole_coupling_size_MHz": 7.64, "highest_NQR_line_MHz": 2.14}, "O5": {"Vzz_1e21_V_per_m2": 12.5, "asymmetry": 0.68, "isotope": "17O", "quadrupole_coupling_size_MHz": 7.72, "highest_NQR_line_MHz": 2.15}}}, "structure": {"cell": {"a": 7.06, "b": 9.103, "c": 10.538, "beta": 122.09}, "sites": [["Hg", "4e", 0.0415, 0.131, 0.0524], ["Hg", "4e", 0.2292, 0.0089, 0.4867], ["Hg", "4e", 0.3422, 0.1383, 0.845], ["As", "4e", 0.2985, 0.7405, 0.2907], ["O", "4e", 0.0469, 0.6781, 0.2468], ["O", "4e", 0.1433, 0.1372, 0.6157], ["O", "4e", 0.3299, 0.7313, 0.1433], ["O", "4e", 0.3454, 0.5824, 0.8553], ["O", "4e", 0.4894, 0.1315, 0.0749]], "relaxed_in": "r²SCAN", "starting_structure": "a calculated one from the Materials Project"}, "ground_state": {"method": "r²SCAN", "program": "dft", "energy_above_hull_meV_per_atom": 0, "magnetic_order": "none"}, "notes_on_the_results": {"notes": ["We haven't compared a gradient at Hg1, Hg2 and Hg3 with measurement, so the known error doesn't cover it.", "Where the asymmetry is near 1, Vzz's sign and axis say little."]}, "run_times": {"this_property": ["r²SCAN single point with electric field gradients (36 atoms, 72 k-points): 58 s on 4 vCPUs (Intel Xeon)."]}}